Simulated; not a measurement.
{"film": "amorphous Ga–Zn oxide (Ga:Zn = 2:1)", "defect": "one F in place of an O", "series": "F atoms in place of O in amorphous Ga–Zn oxide (Ga:Zn = 2:1), from site to site", "method": "Plane-wave PAW DFT in our DFT code, at the one k-point (¼, ¼, ¼) and at the film's own fixed lattice. r²SCAN found the structures, with the middle of a smooth cutoff at 330 eV in the searches and then at 540 eV. HSE06, DD-PBE0 and HISS are single points at those structures, at 510 eV. DD-PBE0 has 1/ε∞ = 0.313 of exact exchange, by the film's calculated ε∞, and HISS is a double range-separated hybrid. An even number of electrons was relaxed without spin, and then tested for a lower magnetic state in r²SCAN, but not in the hybrids. \"HSE06, relaxed\" is no single point, but has each structure converged again in HSE06. At each charge DFT relaxed starting structures about the site. Where a first round of those gave a form of the wanted sort, with an even number of electrons, a learned potential proposed more. The lowest form of that sort was taken, which needn't be the lowest in the cell. Where hops were searched, it then settled, step by step, into any lower minimum that it reaches with its charge kept, either over less than 0.2 eV or, if that minimum is no hop away, by a way no higher than its lowest hop. The film wasn't annealed about it. At +1 it's the ion F⁻ at the chosen O's site, or within 2.5 Å of it. At −1, r²SCAN searched for a form that traps two further electrons on metals, of which one lies within 4.2 Å of that site or of the ion. Where there is none, or the level (+1/−1) lies over the conduction edge, it's a shallow donor as far as this search shows, and any such trap is at most metastable. Its starts had the ion at or beside its site, so that form and level are for an ion that has had no time to diffuse away. Parting into a neutral vacancy and a distant ion is often lower, and is estimated apart, where both were calculated. That adds the vacancy's formation energy to that of the added ion that is its cell's lowest in r²SCAN, with no interaction or barrier. Charge 0 wasn't searched, since all three traps of one electron that we tested gave it to the band in a larger cell. A formation energy has the Fermi level at the same method's conduction edge, counts F from ½F₂ and O from ½O₂ at rest, and has Kumagai and Oba's correction for a charge's images. A level (q/q′) is the Fermi level at which those charges' lowest forms tie. Unless they say otherwise, levels are counted from the same method's conduction edge in the perfect cell, with its atoms at rest, so a positive one is in the band. The valence edge is that cell's highest filled level, and a level under it means that the holes would rather be in the band. Two charges' forms may lie at different places, and what is calculated from both then includes the energy of that move. The edges are from a 2×2×2 mesh through Γ. Electrons that spread over more than a quarter of the atoms are the band's, and give no value. Atoms' charges and spins, lengths and harmonic wavenumbers are r²SCAN's, the last with all but the defect's own atoms held. A free energy adds the ideal gases, those atoms' modes and an O₂'s spin states, less the chosen O's three modes for each O of the film that those atoms include or replace, and no other change in the film's vibrations or edges. To see whether the glass itself had relaxed, each of r²SCAN's forms was undone and relaxed, which can miss a gain. A form one hop away wasn't, and may include one. It's the end of a hop that was recorded, and others may end lower. In, Ga and Zn count as bonded to O, F or N within 2.65, 2.35 and 2.5 Å, and to Cl within 0.35 more. Two anions are bonded within 2.1 Å, or 2.3 with Cl. A metal's count of O leaves out an added O₂. Its bond to O is broken or made if it passes that length by 0.15 Å on both sides. Coordinates are in Å from the middle of the defect's anions, or from the O that has most of a lone hole, as are a form's distances to the chosen site and to other forms. The film's change leaves out any atom that is added or taken out, with its bonds.", "film's_making": "The film is modelled by 8 cubic, periodic and stoichiometric cells of 168 atoms, with no surface and no hydrogen of their own. A learned potential cooled each from a melt, at 10 K/ps from 1,900 to 700 K, at no pressure. r²SCAN relaxed the cells to zero pressure, though a cube keeps a shear stress of about 1 GPa, and aged them: it put a vacancy (neutral, and +2) or a proton at each O, or a hydride beside each metal atom, relaxed, undid that and relaxed again, and kept any form that was over 0.04 eV lower with no O–O or metal–metal bond. A wider search can still find lower ones. A sputtered or ALD film isn't made so, and its structure may differ.", "known_errors": "At 30 sites of ten such defects in three compositions, r²SCAN's search was repeated with up to twice the starts and other random shakes. Of their 55 forms, 51 kept their energy within 0.05 eV. The other four differed by 0.3 to 0.5 eV (20 to 35% of r²SCAN's mean gap), two each way, so a search can miss a lower form. The two that fell were among the five traps beside F or Cl, so the level (+1/−1) may well be too high, there by 0.15 eV. In cells four times as large, relaxed again in r²SCAN at the lower cutoff and with no new search, 55 formation energies moved by 0.13 eV, and 39 levels by 0.12 (root mean squares; both about 9% of that gap). Those of charged added O, of two holes and of two trapped electrons moved by up to 0.5. At the same structures, 16 r²SCAN levels differed in VASP by 0.04 eV, and 47 formation energies by 0.08 (root mean squares; 3 and 6% of that gap). From each method's conduction edge, 27 two-electron levels of added O, and of N, F or Cl in an O's place, lay on average 0.60 eV higher in r²SCAN than in the RPA with G₀W₀'s edge, and 0.42 higher in HSE06 (20 and 14% of G₀W₀'s gap). DD-PBE0's and HISS's differed from the RPA's by 2 and 4% of it (root mean squares).", "lab_check": "No energy or level of this defect in an amorphous film was compared with a measurement, so those and their trends with composition are unchecked. In crystals, the enthalpies of making ZnF₂ and GaF₃ from their metals' oxides and F₂, with O₂ given off, were compared with measured ones, at 298 K and with r²SCAN's harmonic modes. HSE06's were 2.5% off (0.05 eV for each F; a root mean square), within our bar of 0.2 eV, r²SCAN's and DD-PBE0's 3%, and HISS's 6%. In crystalline In₂O₃ and ZnO, r²SCAN's search found no form that traps further electrons. That agrees with measured films of In₂O₃ and (Mg,Zn)O, in which F is a shallow donor, though most of their F gives no carrier. HSE06's gap of amorphous InGaZnO₄ is 21% under measured ones, and DD-PBE0's and HISS's are 8 to 9% over.", "cell": {"atoms": "Ga48 Zn24 O96", "side_Å": 12.94, "film's_density_g/cm³": 5.08}, "site": "cell 8, site 138 (Ga2Zn2), an O that was chosen at random, apart from its cell's others", "that_O_in_the_perfect_film": {"its_metals_(and_how_many_O_each_has)": "Zn at 1.93 Å (5 O), Ga at 1.93 Å (5 O), Ga at 1.95 Å (4 O), Zn at 2.08 Å (4 O)", "Bader_charge_e": -1.31, "electron's_potential_energy_over_the_mean_at_O_eV": 0.01, "atoms_within_3.5_Å_of_it_xyz": "O 0.00 0.00 0.00; Zn 1.46 1.18 0.43; Ga -0.08 -0.65 -1.82; Ga -0.28 -1.29 1.43; Zn -1.91 0.83 -0.07; O -1.67 0.34 -1.94; O -1.88 -0.29 1.81; O 1.29 -1.99 -1.36; O 1.21 -0.95 2.53; O -0.55 -2.87 0.53; O 2.95 0.14 -0.35; O 0.44 1.75 2.38; O 1.22 0.13 -3.00; O 1.32 3.14 0.24; O -0.88 -2.32 -2.37"}, "cell's_gap_eV": {"r²SCAN": 2.05, "HSE06": 3.3, "DD-PBE0": 4.65, "HISS": 4.25, "HSE06, relaxed": 3.33}, "calculated_static_permittivity_in_the_correction": 10.4, "charges": [{"charge": "+1", "starting_structures": "26", "it_is": "a fluoride ion", "its_anions": [{"atom": "F", "its_metals_(and_how_many_O_each_has)": "Zn at 1.95 Å (4 O), Ga at 1.99 Å (4 O), Zn at 2.27 Å (4 O)", "Bader_charge_e": -0.8}], "from_the_chosen_site_Å": 0.55, "film's_change": {"furthest_move": "Ga by 0.40 Å"}, "atoms_within_3.5_Å_xyz": "F 0.00 0.00 0.00; Zn 1.58 0.89 0.73; Ga -0.18 -1.10 -1.64; Zn -2.25 0.31 0.11; O -1.84 -0.27 -1.69; O 1.10 -2.28 -0.83; O -1.86 -0.74 1.86; Ga -0.46 -2.01 2.01; O 0.42 1.30 2.55; O 2.89 -0.28 -0.08; O 1.13 -0.34 -2.78; O 1.33 2.83 0.52; O 1.12 -1.43 2.77; O -2.56 2.10 0.83; O -0.90 3.05 -1.43", "its_own_atoms'_wavenumbers_cm⁻¹": [448, 294, 154], "formation_energy_eV": {"r²SCAN": -0.4, "HSE06": -0.09, "DD-PBE0": 0.44, "HISS": 0.27, "HSE06, relaxed": -0.07}, "of_which_the_images'_correction_in_r²SCAN_eV": 0.14, "to_add_for_a_free_energy_eV": {"against": "1 bar of F₂ and 0.2 bar of O₂", "100 °C": -0.08, "250 °C": -0.11}}, {"charge": "−1", "starting_structures": "45, of which 18 shared their charge with a band, or had no bond to hold it and 1 trapped their charge on other atoms", "it_is": "a fluoride ion, with two electrons trapped near it", "its_anions": [{"atom": "F", "its_metals_(and_how_many_O_each_has)": "Ga at 2.09 Å (4 O), Zn at 2.10 Å (2 O), Ga at 2.15 Å (4 O)", "Bader_charge_e": -0.81}], "trapped_electrons": {"of_the_highest_filled_level": "Ga with 3 O has 25% (and gains 0.73 e), Zn with 2 O has 21% (and gains 0.43 e)", "closest_of_those_metals": "Ga–Zn at 2.50 Å, against 3.88 in the perfect film"}, "from_the_chosen_site_Å": 0.26, "film's_change": {"furthest_move": "O by 1.61 Å", "move_over_0.5_Å": "2 O and 1 Zn", "bonds_broken": "1 Ga–O and 1 Zn–O", "bonds_made": "1 Zn–O"}, "atoms_within_3.5_Å_xyz": "F 0.00 0.00 0.00; Ga -0.52 -1.22 1.61; Zn 1.43 1.38 -0.69; Ga -0.49 -0.63 -1.99; O -2.07 -0.11 1.57; Zn -2.42 0.98 -0.07; O -1.80 0.66 -1.81; O 0.99 -1.82 -1.65; O 2.76 0.05 -0.25; O -0.56 -2.77 0.65; O 0.97 -0.84 2.69; O 0.21 1.90 2.41; O -1.49 -2.23 -1.92; Ga 2.73 -1.34 -1.44; O 1.14 3.22 0.08; Ga -0.07 -3.27 -1.07", "its_own_atoms'_wavenumbers_cm⁻¹": [322, 254, 238], "trapped_electrons'_Kohn–Sham_level_from_the_conduction_edge_eV": {"r²SCAN": -0.96, "HSE06": -1.67, "DD-PBE0": -2.82, "HISS": -2.22, "HSE06, relaxed": -1.67}, "formation_energy_eV": {"r²SCAN": 0.45, "HSE06": 0.22, "DD-PBE0": -0.33, "HISS": -0.11, "HSE06, relaxed": 0.19}, "of_which_the_images'_correction_in_r²SCAN_eV": 0.13, "to_add_for_a_free_energy_eV": {"against": "1 bar of F₂ and 0.2 bar of O₂", "100 °C": -0.08}}], "between_the_charges'_forms_in_r²SCAN_Å": {"+1 and −1": 0.7}, "levels_from_the_conduction_edge_eV": {"(+1/−1)": {"r²SCAN": 0.42, "HSE06": 0.15, "DD-PBE0": -0.38, "HISS": -0.19, "HSE06, relaxed": 0.13}}, "stablest_of_these_charges_at_the_conduction_edge,_before_any_hop": {"r²SCAN": "+1", "HSE06": "+1", "DD-PBE0": "−1", "HISS": "−1", "HSE06, relaxed": "+1"}, "those_methods_agree_on_it": false, "notes": ["In r²SCAN, HSE06 and relaxed HSE06 it's a shallow donor here, unless the ion can leave its site behind, and this form at −1 is at most metastable."], "note_on_the_runs": "A run of rough relaxations has up to four, with the time of all and the steps of the longest.", "run_times": ["rough r²SCAN relaxations of a search, in our DFT code, 24 runs (168 atoms): 102 to 3,169 s each on 4 vCPUs (AMD EPYC, Intel Xeon).", "relaxations with a learned potential, and not DFT (168 atoms): 6 s on one shared H100.", "r²SCAN relaxation and single point, in our DFT code, 3 runs (168 atoms): 240 to 293 s each on 8 vCPUs (AMD EPYC, Intel Xeon).", "single points in HSE06, DD-PBE0, HISS, with the search for lower states, in our DFT code, 3 runs (168 atoms): 42 to 62 s each on one H100.", "HSE06 relaxation and single point, in our DFT code, 3 runs (168 atoms): 20 to 29 s each on one H100.", "r²SCAN force constants by finite differences, in our DFT code, 3 runs (168 atoms): 190 to 466 s each on 8 vCPUs (AMD EPYC, Intel Xeon).", "the molecule F₂ in each method, with its modes, in our DFT code (2 atoms): 292 s on 8 vCPUs (AMD EPYC).", "the molecule O₂ in each method, in our DFT code (2 atoms): 43 s on one H200.", "single points in r²SCAN, HSE06, DD-PBE0, HISS, with the search for lower states, in our DFT code (168 atoms): 124 s on one H100.", "single points in HSE06, with the search for lower states, in our DFT code (168 atoms): 38 s on one H100."]}